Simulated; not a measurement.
{"formula": "C14H18Br2N2O2", "space_group": "P2_1/c", "property": "effective masses", "method": {"name": "r²SCAN+rVV10 without spin–orbit coupling or phonons, as the bare bands' conductivity masses, averaged over each edge's carriers at 300 K", "program": "The DFT code and BoltzTraP2 26.3.1"}, "notes": ["A carrier's mass is the harmonic mean over directions.", "The distance to the next band is the least at one k-point, among the states within 0.1 eV of the edge.", "A density-of-states mass gives the effective density of states at 300 K, and can lie under the conductivity mass where a band isn't parabolic.", "Values are capped at 50 mₑ. A heavier mass is only rough, and the interpolation's noise can make it far too light.", "Coordinates of k are in the reciprocal axes of the conventional cell.", "The remaining notes are on the crystal's structure and ground state.", "In a crystal of molecules, the gap in r²SCAN+rVV10 was typically 35 to 45% narrower than by G₀W₀ in our tests."], "caution": "Some of these results are doubtful; see the notes after them.", "structure": {"cell": {"a": 13.785, "b": 6.329, "c": 9.128, "beta": 105.69}, "sites": [["C", "4e", 0.0189, 0.1974, 0.0708], ["C", "4e", 0.0593, 0.5724, 0.41], ["C", "4e", 0.0793, 0.1248, 0.9807], ["C", "4e", 0.2201, 0.1244, 0.5578], ["C", "4e", 0.2973, 0.5302, 0.8552], ["C", "4e", 0.3149, 0.0485, 0.5165], ["C", "4e", 0.3718, 0.61, 0.1303], ["H", "4e", 0.0321, 0.1492, 0.6243], ["H", "4e", 0.1059, 0.6282, 0.3395], ["H", "4e", 0.1861, 0.1902, 0.8682], ["H", "4e", 0.2539, 0.6772, 0.8424], ["H", "4e", 0.2573, 0.0821, 0.2699], ["H", "4e", 0.3264, 0.7537, 0.1175], ["H", "4e", 0.3696, 0.5655, 0.834], ["H", "4e", 0.3849, 0.5532, 0.2465], ["H", "4e", 0.4432, 0.649, 0.1074], ["O", "4e", 0.2021, 0.0647, 0.6759], ["N", "4e", 0.1609, 0.2404, 0.9574], ["Br", "4e", 0.4025, 0.1894, 0.039]], "relaxed_in": "r²SCAN+rVV10", "starting_structure": "a measured one from the Crystallography Open Database"}, "values": {"electron_mass_mₑ": 1.8, "electron_masses_by_direction_mₑ": {"along a": 0.6, "along b": 33, "normal to the ab plane": "over 50"}, "electron_density_of_states_mass_mₑ": 7.0, "effective_density_of_conduction_states_at_300_K_per_cm3": 4.6e+20, "conduction_bottom_at": "zone-boundary point k = (0.5, 0, 0)", "distance_to_the_next_conduction_band_eV": 0.0, "hole_mass_mₑ": 17, "hole_masses_by_direction_mₑ": {"at 7° from c": 10, "along b": 21, "at 7° from the normal to the bc plane": 33}, "hole_density_of_states_mass_mₑ": 12, "effective_density_of_valence_states_at_300_K_per_cm3": 1.1e+21, "valence_top_at": "Γ", "distance_to_the_next_valence_band_eV": 0.0}, "ground_state": {"method": "r²SCAN+rVV10", "program": "dft", "energy_above_hull_meV_per_atom": 199, "magnetic_order": "none"}, "notes_on_the_results": {"notes": ["Electrons, whose edge lies at the zone-boundary point k = (0.5, 0, 0): 0.60 mₑ along a, 33.3 along b and 85 normal to the ab plane, with a harmonic mean of 1.77. Their density-of-states mass, with all bands and valleys, is 6.96 mₑ. At the edge's own wavevector, the next band lies 0.04 eV higher. Among the states within 0.1 eV of the edge, that vertical distance falls to zero.", "The valence band comes within 0.02 eV of its top at the zone-boundary point k = (0.5, 0, 0) too.", "The remaining notes are on the crystal's structure and ground state.", "Its volume ends 7% smaller than in the measured structure from which it began. The calculation leaves out thermal and zero-point expansion."], "on_the_method": {"known_error": "We have no test on crystals of molecules or on bands as narrow as its holes', whose masses depend strongly on the functional, and whose real carriers often hop as small polarons."}}, "run_times": {"this_property": ["r²SCAN+rVV10 single point with band energies, 6 runs (76 atoms, 12 k-points): from 14 s (bands at 28 k-points) to 91 s (bands at 320 k-points) on 16 vCPUs, summing to 5.1 min.", "BoltzTraP2, band interpolation and Boltzmann transport (76 atoms, 6 bands, 473 irreducible k-points): 12 s on 4 vCPUs (AMD EPYC).", "Together these used 83 vCPU-minutes."]}}